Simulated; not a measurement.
{"formula": "SrTcO4I", "space_group": "C2/m", "property": "orbital make-up of the electronic states", "method": {"name": "r²SCAN+rVV10, with Löwdin's projections of the states", "program": "our DFT code", "known_error": "In our tests on 61 crystals, our DFT code and VASP agreed within 0.05 eV on a centre and 1 point on a share nine times in ten, but another choice of orbitals often changes a share by 10 to 60% of itself, and typically moves a centre by 0.1 eV, or by 0.3 for an early metal's d and 0.7 for a metal's p."}, "notes": ["Our DFT code projects the states on free atoms' orbitals, made orthogonal by Löwdin's method, and our own script averages over energy, so counts and shares are approximate.", "A shell's centre is the mean energy of the middle 80% of its filled states, over all its element's atoms, and its marks are the means around their 10% and 90% points. Its count includes its share of the bonds, so a formally empty shell has one too.", "What a shell has below the lowest energy that is counted, as in the 2s bands of N, O and F, is left out, so its count can be short.", "Energies are from the valence-band top, and states are counted down to −12 eV. A shell may have gaps between its marks, so its centre is a mean and needn't be a level. Weight in a distant band can pull a mark far out, and the centre too.", "The shares of the highest filled and the lowest empty state are means over any states that are degenerate with them. Those within 0.3 eV can differ, since a flatter band nearby can outweigh that state.", "The rest of the states lies in shells that aren't named, such as most elements' outer s, or in no orbital, as between the atoms. Most metals' empty p shells aren't projected on, so their neighbours' counts and shares take in part of that weight.", "The empty d shell of Sr is projected on for the shares, and not for the counts.", "The d shell of Sr is wide enough to take in part of the neighbours' states, so its weight in the filled states can be too high.", "These states are calculated without spin–orbit coupling, which would split I 5p.", "The remaining notes are on the crystal's structure and ground state.", "The gap in r²SCAN+rVV10 is typically 20 to 30% too narrow, by our tests.", "With spin–orbit coupling a gap in r²SCAN+rVV10 is usually too narrow, so it needn't be nearer the real one than the gap without."], "caution": "The crystal's structure or ground state is in some doubt; see the notes after the results.", "structure": {"cell": {"a": 11.392, "b": 7.416, "c": 8.568, "beta": 116.27}, "sites": [["Sr", "4i", 0.2284, 0, 0.1868], ["Tc", "4i", 0.3956, 0, 0.7253], ["O", "4i", 0.3569, 0, 0.5077], ["O", "4i", 0.4373, 0, 0.153], ["O", "8j", 0.1697, 0.3143, 0.2245], ["I", "4i", 0.0523, 0, 0.7696]], "relaxed_in": "r²SCAN+rVV10", "starting_structure": "a calculated one from the Alexandria database"}, "values": {"filled_shells": {"Tc 4d": {"electrons_per_atom": 4.2, "centre_eV": -6.29, "lower_mark_eV": -6.6, "upper_mark_eV": -6.0}, "O 2p": {"electrons_per_atom": 4.7, "centre_eV": -3.96, "lower_mark_eV": -6.5, "upper_mark_eV": -2.6}, "I 5p": {"electrons_per_atom": 5.7, "centre_eV": -0.52, "lower_mark_eV": -1.3, "upper_mark_eV": -0.1}}, "shares_within_0.3_eV_of_the_valence_band_top_percent": {"I 5p": 88, "O 2p": 5, "Sr 4d": 4, "Tc 4d": 1, "the rest": 1}, "shares_within_0.3_eV_of_the_conduction_band_bottom_percent": {"Tc 4d": 48, "O 2p": 44, "Sr 4d": 5, "I 5p": 2, "the rest": 3}, "shares_of_the_highest_filled_state_percent": {"I 5p": 90, "Sr 4d": 5, "O 2p": 3, "Tc 4d": 1, "the rest": 2}, "shares_of_the_lowest_empty_state_percent": {"Tc 4d": 47, "O 2p": 39, "Sr 4d": 10, "I 5p": 1, "the rest": 2}}, "ground_state": {"method": "r²SCAN+rVV10", "program": "our DFT code", "energy_above_hull_meV_per_atom": 27, "magnetic_order": "none"}, "notes_on_the_results": {"notes": ["The remaining notes are on the crystal's structure and ground state.", "The crystal's relaxation moved far from the starting structure."]}, "run_times": {"this_property": ["Our DFT code, r²SCAN+rVV10 single point with density of states, 2 runs (14 atoms, 4×4×4 k-mesh, 648-point k-mesh for the density of states): 63 to 68 s each on 16 vCPUs (Intel Xeon).", "Of these, the runs added for the analysis of the shells (methods run: r²SCAN+rVV10) used 18 vCPU-minutes.", "Of these, the runs added for the analysis of the band edges (methods run: r²SCAN+rVV10) used 17 vCPU-minutes.", "A calculation may also rest on runs that weren't added for it."]}}